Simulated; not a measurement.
{"formula": "K3Tb(PO4)2", "space_group": "P2_1/m", "property": "lattice thermal conductivity", "of": {"temperature_K": 600}, "method": {"name": "the phonons' Boltzmann equation with three-phonon, four-phonon and isotope scattering, and wave-like tunnelling between branches, on forces from r²SCAN", "program": "Our DFT code, phono3py 4.13 and FourPhonon 1.3, with our own scripts for the force constants", "known_error": "In our test of r²SCAN near 300 K on 7 crystals with such strongly damped phonons, it was typically a factor of 1.4 from the measured value, and mostly too low."}, "notes": ["The conductivity is a mean over directions, for the perfect lattice as it is at 0 K, whether or not that survives to this temperature.", "The force constants were fitted to the forces in 70 randomly displaced supercells, with Born charges found by perturbation theory in our DFT code with r²SCAN.", "The strongest bonds set the cubic forces' share, which says little of a loosely held atom.", "The carriers' medians are weighted by the heat that each mode carries, and that of the free path needn't be the product of the other two. These medians follow whichever modes still carry the heat, so more scattering can raise them.", "Branches are counted from the lowest at each wavevector.", "The phonons' mesh has 175 wavevectors, and a listed mode's share of the heat is that of all its equivalent wavevectors together. The modes nearest Γ also stand for the longer waves that the mesh misses, so their shares, and those of the lowest frequencies, depend on the mesh. The four-phonon rates are sampled at random, so the lifetime and share of a mode that is scattered mostly that way can be far off.", "Tunnelling between branches is in the conductivity, and is left out of the shares of the heat and of the medians.", "The 4f levels of Tb, which scatter phonons and hold heat in a real crystal, are left out.", "An element's sites are numbered in the order in which the structure lists them.", "Wavevectors q are in the reciprocal axes of the conventional cell.", "Our tests of these vibrations against measurement had no crystal with a partly filled 4f shell in the core.", "The remaining notes are on the crystal's structure and ground state.", "Tb is calculated as trivalent, with its 4f electrons held in the core, so their moment and levels are left out. Its PAW file is pslibrary's, regenerated with an added f projector that was set by agreement with VASP.", "Tb's filled 4f level can really lie above the anions' bands, and narrow the gap greatly.", "The gap in r²SCAN is usually too narrow, unless a real 4f level lies inside it."], "caution": "Some of these results are doubtful; see the notes after them.", "structure": {"cell": {"a": 7.377, "b": 5.62, "c": 9.381, "beta": 90.78}, "sites": [["K", "2e", 0.0052, 0.25, 0.1906], ["K", "2e", 0.2983, 0.25, 0.9185], ["K", "2e", 0.8649, 0.25, 0.5898], ["Tb", "2e", 0.5064, 0.25, 0.2899], ["P", "2e", 0.3133, 0.25, 0.5732], ["P", "2e", 0.73, 0.25, 0.9108], ["O", "2e", 0.2177, 0.25, 0.4252], ["O", "2e", 0.5175, 0.25, 0.5431], ["O", "2e", 0.6723, 0.25, 0.0687], ["O", "2e", 0.9359, 0.25, 0.8978], ["O", "4f", 0.2602, 0.026, 0.6587], ["O", "4f", 0.3489, 0.5262, 0.1641]], "relaxed_in": "r²SCAN", "starting_structure": "a measured one from the Crystallography Open Database"}, "values": {"conductivity_W_per_m_K": 0.89, "conductivity_by_axis_W_per_m_K": {"a": 0.73, "b": 1.0, "c": 0.93}, "isotopically_pure_conductivity_W_per_m_K": 0.89, "conductivity_in_100_nm_grains_W_per_m_K": 0.85, "conductivity_by_axis_within_one_100_nm_grain_W_per_m_K": {"a": 0.7, "b": 0.98, "c": 0.88}, "frequency_below_which_heat_is_carried_in_100_nm_grains_cm-1": {"50%": 54, "90%": 262}, "percent_of_heat_by_the_lowest_three_branches_in_100_nm_grains": 63, "lattice_thermal_diffusivity_mm2_per_s": 0.33, "isochoric_heat_capacity_MJ_per_m3_K": 2.66, "heat_carriers": {"median_free_path_nm": 4.5, "median_speed_km_per_s": 2.6, "median_lifetime_ps": 1.6, "percent_of_heat_capacity_that_carries_half_the_heat": 0.61}, "frequency_below_which_heat_is_carried_cm-1": {"50%": 53, "90%": 248}, "percent_of_heat_by_frequency_cm-1": {"0 to 100": 77, "100 to 200": 11, "200 to 300": 4, "300 to 400": 0, "400 to 500": 1, "500 to 600": 3, "over 600": 4}, "percent_of_heat_by_branch": {"1": 21, "2": 27, "3": 18, "4": 6, "5": 1, "6": 3, "7 to 84": 24}, "modes_that_carry_the_most_heat": [{"branch": 3, "at": "q = (0, 0, 1/5)", "equivalent_wavevectors": 2, "frequency_cm-1": 43, "speed_km_per_s": 5.8, "lifetime_ps": 3.8, "percent_of_heat": 5.1}, {"branch": 2, "at": "q = (0, 0, 1/5)", "equivalent_wavevectors": 2, "frequency_cm-1": 20, "speed_km_per_s": 2.9, "lifetime_ps": 9.3, "percent_of_heat": 3.0}, {"branch": 3, "at": "q = (1/5, 0, 0)", "equivalent_wavevectors": 2, "frequency_cm-1": 43, "speed_km_per_s": 4.4, "lifetime_ps": 2.7, "percent_of_heat": 2.9}, {"branch": 2, "at": "q = (0, 1/7, 1/5)", "equivalent_wavevectors": 4, "frequency_cm-1": 37, "speed_km_per_s": 3.2, "lifetime_ps": 3.2, "percent_of_heat": 2.7}, {"branch": 1, "at": "q = (0, 1/7, 1/5)", "equivalent_wavevectors": 4, "frequency_cm-1": 31, "speed_km_per_s": 2.9, "lifetime_ps": 4.0, "percent_of_heat": 2.7}, {"branch": 2, "at": "q = (1/5, 0, 0)", "equivalent_wavevectors": 2, "frequency_cm-1": 26, "speed_km_per_s": 2.7, "lifetime_ps": 6.0, "percent_of_heat": 2.5}, {"branch": 3, "at": "q = (0, 1/7, 0)", "equivalent_wavevectors": 2, "frequency_cm-1": 44, "speed_km_per_s": 4.6, "lifetime_ps": 2.2, "percent_of_heat": 2.5}, {"branch": 2, "at": "q = (0, 1/7, 0)", "equivalent_wavevectors": 2, "frequency_cm-1": 24, "speed_km_per_s": 2.9, "lifetime_ps": 5.3, "percent_of_heat": 2.4}], "heat_capacity_weighted_anharmonic_linewidth_percent_of_frequency": 7.8, "that_linewidth_without_four_phonon_scattering_percent": 3.9, "cubic_forces_at_classical_thermal_displacements_percent_of_harmonic": 20, "four_phonon_percent_of_heat_carrying_phonons_scattering": 24, "tunnelling_percent_of_conductivity": 49}, "ground_state": {"method": "r²SCAN", "program": "our DFT code", "energy_above_hull_meV_per_atom": 0, "magnetic_order_without_4f_moments": "none"}, "notes_on_the_results": {"notes": ["The conductivity would be 25% higher without four-phonon scattering, and unchanged in the relaxation-time approximation.", "Our own correction for the longest sound waves, which phono3py's mesh samples poorly, gives 9% of the conductivity.", "The grains' walls are taken to scatter every phonon. The conductivity in grains includes 0.43 W/(m K) of tunnelling, which was calculated again with the walls' scattering added to the modes' widths. The values by axis within one grain include tunnelling.", "Tunnelling isn't calculated again for the mean values without four-phonon scattering and with one isotope of each element, but is held at 0.43 W/(m K).", "By the fitted force constants, the lowest optical mode at Γ is 47 cm⁻¹, moving the atoms mostly along b, with 71% of its kinetic energy on O (47% on O2 and 19% on O5) and 13% on Tb; and the lowest mode of the waves that double the cell, at q = (0, 0, 1/2), is 37 cm⁻¹, moving the atoms mostly along b, with 49% of its kinetic energy on Tb, 24% on O and 17% on K (12% on K2). Under 40 cm⁻¹ the fit can be off by tens of cm⁻¹, and can hide a weak instability. A mode can be low because its atoms are heavy, so these shares needn't show which atom is held most loosely.", "At 600 K its phonons are strongly damped. Heat then also shifts their frequencies, which is left out, and can change the value by a third or more.", "A separate calculation of its harmonic spectrum, by frozen waves, found no imaginary mode at its own wavevectors."]}, "run_times": {"this_property": ["Drawing of randomly displaced supercells: 3 s on 4 vCPUs (AMD EPYC).", "Our DFT code, r²SCAN single point, 74 runs: from 8 s (84 atoms, 3 k-points) to 44 s (140 atoms, 4 k-points) on 16 vCPUs, summing to 23 min.", "Our DFT code, r²SCAN DFPT permittivity and Born charges with their ground state (28 atoms, 24 k-points): 14 min on 4 vCPUs (Intel Xeon Platinum 8375C).", "phono3py and FourPhonon, phonon Boltzmann transport with three-phonon scattering and randomly sampled four-phonon processes, after a fit of force constants to given forces (28 atoms, 175 three-phonon q-points): 7.0 min on 16 vCPUs (Intel Xeon).", "Together these used 8.9 vCPU-hours."]}}